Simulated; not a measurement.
{"film": "amorphous Ga–Zn oxide (Ga:Zn = 1:5)", "defect": "an oxygen vacancy", "method": "Plane-wave PAW DFT in VASP 6.6.1, with the potentials In_d, Ga_d_GW, Zn, O and H, at 450 eV, in a periodic amorphous cell of about 72 metal atoms, made self-consistent at the one k-point (¼, ¼, ¼). Each run begins with a rough one in PBEsol, which in a charged cell gives a BRMIX warning, as it starts from neutral atoms. Every run is a single point at a structure that r²SCAN relaxed in our DFT code, in a cell that a learned potential had quenched. A defect's structure is a minimum from a search about one site. It needn't be the lowest there, nor its charge the stable one. The cell has one defect for about 100 O, and a uniform background cancels any charge. Its O are matched to the perfect film's by the least movement, which also names any vacant site, and a distance from the defect is from the nearest of that site and its H. The O K edge is the absorption of X-rays by one O's 1s electron, in the dipole approximation, as the mean of three polarisations. The cell is made self-consistent, without spin, with a whole 1s electron or half of one taken from that O and from the cell, in the meta-GGA r²SCAN or LAK. With that density held, the empty levels are found at four special k-points. A line's energy is its level, plus the cost in total energy of the whole hole in the same functional, plus one constant for each method, which puts crystalline ZnO's highest peak at 537.6 eV, the median of seven published spectra, which span 1.1 eV. Lines are Gaussians, 1 eV wide at half height, and there are no vibrations or excitations of a second electron. Everything is for 528 to 548 eV. The edge is where the cross-section first reaches 0.25 Mb, the mean energy is weighted by it, and a peak is a maximum that stands out by 3% of the highest. An initial-state shift is the depth of r²SCAN's 1s level with no hole, less the mean in the perfect cell. For that, the levels of the half of the atoms that lie furthest from the defect are aligned with the perfect cell's. The O is the hydroxyl's, or at a vacancy the one within 4 Å whose level the vacancy changes most, up or down. It's compared with the O at the same site of the perfect film. A film's spectrum would be the mean over all its O. The initial-state shifts aren't corrected for the charged defect's periodic images or background. In, Ga and Zn count as bonded to O within 2.65, 2.35 and 2.5 Å, and to H within 2.45, 2.2 and 2.25, and H to O within 1.3.", "film's_making": "The film is modelled by 7 cubic, periodic and stoichiometric cells of 150 atoms, with no surface and no hydrogen of their own. A learned potential cooled each from a melt, at 30 K/ps from 1,900 to 700 K, at no pressure. Most compositions were cooled more slowly, but those like this one then tend to crystallise. 1 more of this film's cells was dropped for beginning to crystallise. r²SCAN relaxed the cells to zero pressure, though a cube keeps a shear stress of about 1 GPa, and aged them: it put a vacancy (neutral, and +2) or a proton at each O, or a hydride beside each metal atom, relaxed, undid that and relaxed again, and kept any form that was over 0.04 eV lower with no O–O or metal–metal bond. A wider search can still find lower ones. A sputtered or ALD film isn't made so, and its structure may differ.", "known_errors": "At three sites in r²SCAN with a whole hole, a 3×3×3 mesh in place of the four k-points changed the cross-section by 1% on average, and moved the edge and peaks by at most 0.1 eV, though a faint peak can come or go. No larger cell was tried, and no second code has repeated a spectrum.", "lab_check": "Six measured peaks of crystalline β-Ga₂O₃, In₂O₃ and Mg(OH)₂ were compared with our nearest ones. On the scale that we had fixed beforehand, from the highest peaks of ZnO and MgO, r²SCAN's with a whole hole were 1.0 eV off on average, or 30% of the peaks' spacing, which misses our bar of 15%. That matched different peaks of MgO, so after seeing the spectra we set the scale here on ZnO alone. On it the miss is 0.5 eV (15%) with a whole hole in either functional, which is no fresh test. Half a hole does as well on the oxides, but gives no separate first peak in the hydroxide. The heights weren't checked, and we found no measured spectrum of a film like these or of a defect.", "series": "O K edges: oxygen vacancies in amorphous Ga–Zn oxide (Ga:Zn = 1:5)", "cell": {"name": "cell 4, site 143", "atoms_with_no_defect": "Ga12 Zn60 O78", "side_Å": 12.46, "film's_density_g/cm³": 5.27}, "charge": "+2", "metals_about_the_vacant_site_in_the_perfect_film": "Zn4", "atoms_within_4_Å_of_the_defect_or_described_below,_by_their_numbers_in_this_cell,_xyz_in_Å": "the vacant site: 0.00 0.00 0.00; Zn 62: 1.72 -0.21 1.46; Zn 33: -2.29 -0.75 0.24; Zn 45: 0.29 2.44 0.73; O 148: -0.55 2.51 -0.97; O 105: 1.08 1.37 2.23; O 134: 3.09 0.10 0.18; O 129: -3.03 0.84 0.34; O 137: 1.85 -1.52 -2.10; Zn 44: 0.45 2.12 -2.53; O 144: -2.24 -2.51 0.22; Zn 53: 0.17 -1.64 -3.02; O 112: 0.27 0.34 -3.54; O 99: 1.99 -1.70 2.55; O 138: 2.18 3.08 0.38; Zn 66: 3.40 -1.44 -1.01; O 133: -1.75 -1.60 -3.02; Zn 27: 3.25 1.94 -0.77; Zn 36: 2.25 0.11 -3.16; O 142: -1.10 3.09 2.08; O 136: 2.44 1.90 -2.53", "O": "atom 99", "is": "the most changed O within 4 Å", "neighbours_(and_how_many_O_each_metal_has)": "Zn at 1.87 Å (3 O), Zn at 1.89 Å (4 O), Zn at 1.89 Å (4 O), Zn at 2.20 Å (5 O)", "from_the_defect_Å": 3.66, "in_the_perfect_film": "Zn at 1.87 Å (4 O), Zn at 1.92 Å (5 O), Zn at 1.92 Å (4 O), Zn at 2.08 Å (5 O)", "moved_from_there_Å": 0.25, "initial-state_shift_in_r²SCAN_eV": 0.53, "of_which_the_change_from_the_perfect_film_eV": 0.58, "absorption_in_the_perfect_film": {"cross-section_in_Mb_at_every_0.5_eV_from_528_eV": {"r²SCAN, whole hole": "0.00 0.00 0.00 0.00 0.00 0.00 0.02 0.06 0.16 0.29 0.46 0.67 0.90 1.09 1.15 1.07 0.91 0.84 0.86 0.81 0.65 0.53 0.50 0.47 0.45 0.49 0.54 0.54 0.50 0.47 0.47 0.50 0.53 0.51 0.46 0.43 0.38 0.35 0.35 0.36 0.37", "r²SCAN, half a hole": "0.00 0.00 0.00 0.00 0.00 0.02 0.05 0.11 0.20 0.29 0.40 0.55 0.76 0.95 1.12 1.18 1.08 1.05 1.06 0.98 0.80 0.68 0.62 0.59 0.60 0.66 0.67 0.63 0.60 0.56 0.57 0.62 0.63 0.61 0.57 0.51 0.46 0.44 0.43 0.42 0.42", "LAK, whole hole": "0.00 0.00 0.00 0.00 0.00 0.01 0.04 0.10 0.22 0.37 0.55 0.73 0.92 1.04 1.05 0.94 0.82 0.82 0.85 0.76 0.58 0.48 0.48 0.47 0.45 0.47 0.50 0.51 0.48 0.45 0.44 0.48 0.51 0.48 0.46 0.43 0.38 0.35 0.36 0.36 0.35"}, "peaks_in_eV_(and_Mb)": {"r²SCAN, whole hole": "535.0 (1.15), 541.2 (0.55), 544.0 (0.53)", "r²SCAN, half a hole": "535.4 (1.19), 540.8 (0.67), 543.9 (0.63)", "LAK, whole hole": "534.8 (1.06), 536.9 (0.85), 541.3 (0.51), 544.0 (0.51)"}, "edge_eV": {"r²SCAN, whole hole": 532.36, "r²SCAN, half a hole": 532.29, "LAK, whole hole": 532.12}, "mean_energy_eV": {"r²SCAN, whole hole": 538.93, "r²SCAN, half a hole": 539.23, "LAK, whole hole": 538.84}}, "absorption_with_the_defect": {"cross-section_in_Mb_at_every_0.5_eV_from_528_eV": {"r²SCAN, whole hole": "0.00 0.00 0.00 0.00 0.00 0.00 0.02 0.07 0.24 0.50 0.70 0.89 0.98 0.92 0.88 0.83 0.76 0.75 0.81 0.79 0.63 0.53 0.53 0.50 0.46 0.51 0.60 0.62 0.57 0.46 0.40 0.41 0.42 0.44 0.48 0.48 0.44 0.38 0.34 0.32 0.32", "r²SCAN, half a hole": "0.00 0.00 0.00 0.00 0.00 0.01 0.04 0.14 0.29 0.43 0.62 0.83 0.93 0.96 0.97 0.91 0.84 0.89 1.02 0.95 0.77 0.71 0.66 0.57 0.57 0.65 0.73 0.77 0.68 0.55 0.50 0.49 0.50 0.54 0.57 0.58 0.53 0.45 0.40 0.37 0.36", "LAK, whole hole": "0.00 0.00 0.00 0.00 0.00 0.01 0.05 0.16 0.37 0.54 0.71 0.91 0.94 0.86 0.81 0.73 0.68 0.73 0.78 0.73 0.58 0.53 0.54 0.49 0.46 0.52 0.59 0.59 0.51 0.41 0.38 0.39 0.39 0.42 0.47 0.48 0.44 0.38 0.33 0.31 0.31"}, "peaks_in_eV_(and_Mb)": {"r²SCAN, whole hole": "533.9 (0.98), 537.2 (0.81), 541.4 (0.62), 545.2 (0.49)", "r²SCAN, half a hole": "534.8 (0.97), 537.1 (1.02), 541.4 (0.77), 545.3 (0.58)", "LAK, whole hole": "533.8 (0.95), 537.0 (0.78), 541.3 (0.60), 545.3 (0.48)"}, "edge_eV": {"r²SCAN, whole hole": 532.02, "r²SCAN, half a hole": 531.88, "LAK, whole hole": 531.74}, "mean_energy_eV": {"r²SCAN, whole hole": 538.81, "r²SCAN, half a hole": 539.07, "LAK, whole hole": 538.71}}, "change_from_the_perfect_film_eV": {"edge": {"r²SCAN, whole hole": -0.33, "r²SCAN, half a hole": -0.41, "LAK, whole hole": -0.39}, "mean energy": {"r²SCAN, whole hole": -0.12, "r²SCAN, half a hole": -0.16, "LAK, whole hole": -0.13}}, "run_times": ["r²SCAN ground state, with core levels and field gradients, in VASP, 2 runs (149 to 150 atoms): 419 to 489 s each on 16 vCPUs (AMD EPYC).", "r²SCAN single point with a core hole, and its absorption at that density, in VASP, 2 runs (149 to 150 atoms): 1,061 to 1,883 s each on 16 vCPUs (AMD EPYC, Intel Xeon).", "r²SCAN single point with half a core hole, and its absorption at that density, in VASP, 2 runs (149 to 150 atoms): 1,444 to 1,644 s each on 16 vCPUs (AMD EPYC).", "LAK single point with a core hole, and its absorption at that density, in VASP, 2 runs (149 to 150 atoms): 1,352 to 2,349 s each on 16 vCPUs (AMD EPYC, Intel Xeon).", "LAK ground state, with core levels and field gradients, in VASP, 2 runs (149 to 150 atoms): 493 to 1,594 s each on 16 vCPUs (Intel Xeon)."]}